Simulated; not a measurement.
{"formula": "Ca3Ga2P4", "space_group": "C2/c", "property": "point defect", "of": {"defect": "interstitial P"}, "method": {"name": "HSE06 supercell at one k-point, with the atoms held where r²SCAN left them after a search in PBEsol, and corrected for its size", "program": "VASP 6.6.1, with our DFT code for the band gap and the permittivities, and pydefect 0.10.1 for the correction", "known_error": "This sort of defect wasn't checked systematically, but donors' levels deeper than 0.1 eV were 0.3 eV from measured ones on average, and anion vacancies' 0.5 eV."}, "notes": ["Charges from +1 to −3 were calculated, in a supercell of 54 atoms whose images lie 9.9 Å apart. There, at one mean-value k-point, away from Γ, VASP relaxed 15 defect structures with PBEsol, and then, with r²SCAN, the best at each charge that the defect held. A relaxation stops, often at its first step in the second functional, once it is predicted to gain under 4 meV more in the first or 8 meV in the second, and that gain is counted. One that runs out of steps may have up to 50 meV left. The size correction (after Kumagai and Oba) uses a static permittivity of 15 to 24 by axis.", "Only its likeliest places were calculated, so a lower one may have been missed. Only the nearest neighbours are listed, so longer bonds may be left out.", "The remaining notes are on the crystal's structure and ground state.", "The gap in r²SCAN is typically 20 to 30% too narrow, by our tests."], "structure": {"cell": {"a": 12.619, "b": 9.851, "c": 6.454, "beta": 91.02}, "sites": [["Ca", "4e", 0, 0.1004, 0.25], ["Ca", "8f", 0.1215, 0.3728, 0.9759], ["Ga", "8f", 0.2026, 0.1213, 0.5918], ["P", "8f", 0.1141, 0.3279, 0.4785], ["P", "8f", 0.1539, 0.088, 0.9382]], "relaxed_in": "r²SCAN", "starting_structure": "a calculated one from the Materials Project"}, "values": {"host_band_gap_eV": 1.69, "stable_charges": [1, -1], "further_charges_may_be_stable": true, "transition_levels": [{"charges": "+1/-1", "above_valence_band_eV": 0.51, "below_conduction_band_eV": 1.18}]}, "ground_state": {"method": "r²SCAN", "program": "our DFT code", "energy_above_hull_meV_per_atom": 0, "magnetic_order": "none"}, "notes_on_the_results": {"notes": ["VASP then ran HSE06 on four of the defect's structures and on the perfect cell, with the atoms held. Those are the states that were stable in r²SCAN or might become so, and the hybrid hasn't tested any other charge. The valence-band top is the perfect cell's highest level, moved by r²SCAN's step from its k-point to the true top, and the gap of 1.7 eV is HSE06's by our DFT code.", "As the Fermi level rises through the gap, the defect's charge goes from +1 to −1. (+1/−1) lies 0.51 eV above the valence-band top and 1.18 eV below the conduction-band bottom. It takes more than one electron at once, but there the charge 0 lies 0.06 eV higher, so near that a negative U isn't shown.", "Counting from the valence-band top, the study from r²SCAN's energies, in the same gap, has (+1/−1) at 0.47 eV.", "At a charge of −1, it has 1 P at 2.21 Å. At a charge of +1, it has 2 P at 2.24 Å."]}, "run_times": {"this_property": ["Our DFT code, r²SCAN single point (18 atoms, 24 k-points): 9 s on 4 vCPUs (AMD EPYC).", "Our DFT code, HSE06 single point with band energies (18 atoms, 50 k-points, bands at 3 k-points): 3.1 min on 32 vCPUs (AMD EPYC).", "Our DFT code, r²SCAN single point with band energies (18 atoms, 50 k-points, bands at 4 k-points): 15 s on 4 vCPUs (AMD EPYC).", "Our DFT code, r²SCAN DFPT Γ-point phonons, permittivity and Born charges with their ground state (18 atoms, 72 k-points, further k-points of its own for the field's response): 3.2 min on 16 vCPUs (AMD EPYC).", "pydefect, finite-size charge corrections, 23 runs: 2 to 4 s each on 4 vCPUs, summing to 52 s.", "Its runs, timed or not, include those on the perfect crystal, and the semilocal search for the defect's structures."]}}